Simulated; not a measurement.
{"property": "adsorption energy", "adsorbate": "ClF3", "adsorbate_name": "chlorine trifluoride", "adsorbate_formula": "ClF3", "surface": "α-cristobalite SiO₂(101) with 4.9 single silanols per nm²", "series": ["Adsorption of fluorinating gases on α-cristobalite SiO₂(101) with 4.9 single silanols per nm², changing the gas", "Adsorption of the compounds MF3 on α-cristobalite SiO₂(101) with 4.9 single silanols per nm², changing the central atom M", "Adsorption of ClF3 on hydroxylated crystalline oxides, changing the oxide", "Adsorption of ClF3 on hydroxylated SiO₂, changing its form and face", "Adsorption of ClF3 on the metals, nitrides and oxides that meet in selective deposition, changing the surface", "Adsorption of ClF3 on α-cristobalite SiO₂(101), changing how the surface is ended"], "definition": "The energy of the slab with one adsorbate, less those of the relaxed clean slab and the free adsorbate, so that a negative one means binding. It has no zero-point, thermal or spin–orbit term.", "method": "Plane-wave PAW DFT, with a dipole correction and Gaussian smearing of 0.01 eV, extrapolated to none. r²SCAN+rVV10 relaxed the slabs at a cutoff of 570 eV with the Γ point. rev-vdW-DF2, RPBE-D3, HSE06-D3 and ωB97M-V are self-consistent single points on those structures, at 510 eV (570 for ωB97M-V). D3 is the dftd3 library's, with zero damping for RPBE and Becke–Johnson damping for HSE06. The free adsorbate is in a box, at Γ. The DFT code's cutoffs are the middle of a smooth edge, and its single points have its search for lower electronic states. The slab's runs have no spin, and that with the adsorbate was tested for a magnetic state.", "slab": "The slab was cut from the bulk crystal, with two sheets of tetrahedra. Its lowest layers are held at the bulk's places, and their cut bonds are capped with H. Its top was annealed with the learned potential PET-MAD-S 1.6, and r²SCAN+rVV10 then chose among several forms. Its cell has 64 O, 32 Si and 16 H, and one adsorbate on one side, which is 0.61 per nm².", "search": "The learned potential PET-MAD with D3 and another learned potential proposed poses from 208 starts and 48 further moves. DFT took a few steps in 10 trials, and went on to relax 5. The search was for the whole molecule, and didn't look for its reactions, whose products may lie much lower. Starts were put in contact, so a barrier may lie between the gas and a structure here.", "known_errors": "Against 14 measured energies of small molecules on hydroxylated silica, r²SCAN+rVV10 failed our check. It missed them by 0.51 eV on average (95% of their mean), mostly binding too strongly, and changes between like cases by 0.30 eV (326%). The other methods' errors in the energies were 83% in rev-vdW-DF2, 78% in RPBE-D3, 101% in HSE06-D3 and 93% in ωB97M-V. All but one of those cases set a powder against the best site of a small patch of glass, which has deep hollows and strained Si. They leave out additions across a Si–O bond, by a rule made after the first results. On quartz, the one crystal, r²SCAN+rVV10's error was 5%. None of those adsorbates had Cl or F. In 76 adsorptions of molecules on silicon and, less often, its oxide and nitride, mostly weak ones, the mean differences from our values corrected to CCSD(T) were 8% (0.05 eV) for r²SCAN+rVV10, 10% for rev-vdW-DF2, 12% for ωB97M-V, 15% for RPBE-D3 and 17% for HSE06-D3. In 70 random cases, two searches that were at least as thorough as this one differed by over 0.05 eV in five (by up to 1.2 eV, or about 50%), and in a sixth only one of them found a minimum with the molecule whole. So a lower structure is missed in a few per cent or more. In 25 cases, 1.3 to 2 times the area moved the energy by 0.02 eV on average (1%), and 0.19 at most. In 27 cases on nine crystalline faces, a slab half as thick again moved it by 0.01 eV on average (1%) and 0.08 at most, but on rutile TiO₂(110) the thickness moved it by up to 0.3 eV (12%).", "adsorption_energy_eV": {"r²SCAN+rVV10": -0.7, "rev-vdW-DF2": -0.64, "RPBE-D3": -0.47, "HSE06-D3": -0.56, "ωB97M-V": -0.55}, "agreement": "The 5 functionals agree on the sign. They span 0.23 eV, or 33% of r²SCAN+rVV10's value.", "lower_product_from_another_start": {"about": "So in r²SCAN+rVV10 the whole adsorbate is at best metastable. The barrier to this wasn't calculated and may be high, and other products may lie lower.", "binding": "It is split into ClF2HO (with OH from the slab, with no bond to the surface) and F (bonded to the surface's Si). Within the adsorbate 1 Cl–F bond opened. Within the slab 1 Si–O bond opened.", "energy_from_the_same_zero_eV": {"r²SCAN+rVV10": -1.06, "rev-vdW-DF2": -1.0, "RPBE-D3": -0.9, "HSE06-D3": -1.01, "ωB97M-V": -0.95}}, "log10_of_the_desorption_rate_per_s": {"about": "Only an estimate, which takes the binding energy for the barrier. Its prefactor of 1e16 per second is assumed, and could be off by two or three powers of ten. Each 0.1 eV of error in the energy is about another, and r²SCAN+rVV10 mostly binds too strongly, so the true rate is probably higher, and may lie outside the range. A reaction may come first.", "150 °C": {"r²SCAN+rVV10": 8, "range_over_the_functionals": [8, 10]}, "300 °C": {"r²SCAN+rVV10": 10, "range_over_the_functionals": [10, 12]}}, "in_r²SCAN+rVV10": {"geometry": {"about": "A bond here is a distance within 0.4 Å of the sum of two covalent radii, or 0.3 Å with H, and a partial one within about 0.7 Å.", "binding": "Its Cl is near enough to the surface's O for a long or partial bond. It accepts 2 hydrogen bonds.", "bonds_to_the_surface": {"adsorbate Cl (which had bonds to 3 F) to surface O (which had bonds to 1 H and 1 Si)": {"ang": [2.38], "bond_index_ICOBI": [0.13]}}, "hydrogen_bonds_ang": [{"surface O–H···F": 1.8}, {"surface O–H···F": 1.86}], "height_of_its_lowest_Cl_over_the_outermost_O_ang": 1.07, "its_most_changed_bonds_free_and_adsorbed_ang": {"Cl–F": [[1.713, 1.842], [1.713, 1.692], [1.614, 1.623]]}, "angles_free_and_adsorbed_deg": {"at its bonded Cl": [[87.7, 87.7, 175.5], [87.0, 90.1, 177.2]]}, "largest_move_in_the_slab_but_for_H_ang": {"O": 0.42}, "shortest_distance_to_its_periodic_images_ang": 9.36}, "parts_of_the_energy_eV": {"straining_the_slab": 0.23, "straining_the_adsorbate": 0.13, "joining_the_two_in_those_shapes": -1.06}, "rVV10's_term_within_the_whole_eV": -0.18, "bader_charges_e": {"net_on_the_adsorbate's_atoms": -0.09, "at_its_closest_bonds_before_and_after": {"adsorbate Cl (which had bonds to 3 F)": [1.31, 1.3], "surface O (which had bonds to 1 H and 1 Si)": [-1.46, -1.4]}}, "dipole_of_the_free_adsorbate_debye": 0.57, "shift_of_the_vacuum_level_on_adsorption_eV": 0.0, "vibrations": {"about": "Harmonic and unscaled. The slab is fixed. Modes against the surface are rough, and those under 100 cm⁻¹ aren't listed.", "free_per_cm": [741, 699, 522, 418, 326, 309], "adsorbed_per_cm": [713, 645, 455, 375, 358, 304, 154, 111], "change_of_zero_point_energy_on_adsorption_eV": 0.02}, "other_relaxed_structures": [{"binding": "Its Cl is near enough to the surface's O for a long or partial bond. It accepts 2 hydrogen bonds.", "closest_bonds": ["adsorbate Cl (which had bonds to 3 F) to surface O (which had bonds to 1 H and 1 Si), 2.34 Å"], "energy_from_the_same_zero_eV": -0.63}], "structure": {"about": "In Å, from the slab's nearest atom, with z along the outward normal.", "cell_ang": [[12.857, 0.0, 0.0], [-2.052, 12.692, 0.0], [0.0, 0.0, 29.0]], "adsorbate": ["Cl 1.41 -2.78 0.78", "F 1.44 -4.48 0.80", "F 0.06 -2.79 1.67", "F 1.31 -0.94 0.81"], "nearest_atoms_of_the_slab": ["H 0.00 0.00 0.00", "H 2.56 0.20 0.05", "O 3.32 -2.74 -0.64", "O -0.47 0.51 -0.68", "O 3.23 0.85 -0.21", "H 4.21 -2.59 -0.29", "O 0.26 -1.56 -2.19", "O 1.62 -3.73 -2.39", "O -0.89 -3.92 -1.66", "Si 3.17 -3.37 -2.16", "Si -0.60 -0.19 -2.14", "Si 0.14 -3.12 -2.62", "O 2.86 -7.08 -1.66"]}}, "orbital_levels_from_the_vacuum_eV": {"about": "A thin slab's edges differ from a thick crystal's, and may be those of either face. An empty level within 1.2 eV of the vacuum is left out.", "r²SCAN+rVV10": {"clean_slab_over_the_whole_zone": {"highest_filled": -8.31, "lowest_empty": -1.59}, "free_adsorbate": {"highest_filled": -8.42, "lowest_empty": -4.98}, "with_the_adsorbate_on_the_mesh": {"highest_filled": -8.18, "lowest_empty": -4.68, "shares_of_those_on_the_adsorbate": [0.0, 0.9]}}, "HSE06": {"clean_slab_over_the_whole_zone": {"highest_filled": -9.17, "lowest_empty": -1.4}, "free_adsorbate": {"highest_filled": -9.54, "lowest_empty": -4.42}, "with_the_adsorbate_on_the_mesh": {"highest_filled": -9.07, "lowest_empty": -4.16, "shares_of_those_on_the_adsorbate": [0.0, 0.91]}}}, "runs_below": "They are those on the slab with its adsorbate, and any that ran out of memory. The references' had like inputs, and are left out with their warnings. The first steps were stopped after six on purpose, which the DFT code can call a failure.", "run_times": ["relaxations with a learned potential, and not DFT (116 atoms): 42 s on one shared H100.", "search for poses with the learned potential PET-MAD-S 1.6.0 and D3 (116 atoms): 2,164 s on 16 vCPUs (AMD EPYC).", "r²SCAN+rVV10 first steps from several poses in the DFT code, 3 runs (116 atoms): 162 to 335 s each on 8 vCPUs (AMD EPYC).", "r²SCAN+rVV10 relaxation, 5 runs (116 atoms): 150 to 201 s each on 8 vCPUs (AMD EPYC).", "r²SCAN+rVV10 forces at displaced structures, for vibrations, in the DFT code (116 atoms): 920 s on 8 vCPUs (AMD EPYC).", "r²SCAN+rVV10 single point, 3 runs (116 atoms): 135 to 205 s each on 8 vCPUs (AMD EPYC).", "rev-vdW-DF2 and RPBE single points, 2 runs (116 atoms): 38 to 41 s each on 8 vCPUs (AMD EPYC).", "HSE06 single point, 2 runs (116 atoms): 18 to 20 s each on one H200.", "ωB97M-V single point, 2 runs (116 atoms): 19 to 37 s each on one H200."]}